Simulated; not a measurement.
{"formula": "Sc2Ag3Ga2", "space_group": "Cmmm", "property": "electric field gradients and quadrupole couplings", "method": {"name": "r²SCAN", "program": "dft", "known_error": "In our tests on 74 crystals, 83 quadrupole couplings of various elements lay typically 10% from the measured ones, and within 25% four times in five, though small ones can be far off."}, "notes": ["The gradients are for atoms at rest. Vzz is the tensor's principal value of largest size. A coupling is the size of eQVzz/h, for the isotope's tabulated quadrupole moment Q (Stone, IAEA, INDC(NDS)-0833, 2021). A site's number counts its element's sites in the structure's order."], "caution": "Some of these results are doubtful; see the notes after them.", "structure": {"cell": {"a": 4.099, "b": 18.973, "c": 3.274}, "sites": [["Sc", "4i", 0, 0.1586, 0], ["Ag", "2a", 0, 0, 0], ["Ag", "4j", 0, 0.4283, 0.5], ["Ga", "4j", 0, 0.2875, 0.5]], "relaxed_in": "r²SCAN", "starting_structure": "a calculated one from the Alexandria database"}, "values": {"sites": {"Sc": {"Vzz_1e21_V_per_m2": -1.67, "asymmetry": 0.71, "isotope": "45Sc", "quadrupole_coupling_size_MHz": 8.89, "highest_NQR_line_MHz": 1.8}, "Ag1": {"Vzz_1e21_V_per_m2": 7.32, "asymmetry": 0.07}, "Ag2": {"Vzz_1e21_V_per_m2": -4.46, "asymmetry": 0.22}, "Ga": {"Vzz_1e21_V_per_m2": 3.47, "asymmetry": 0.45, "Vzz_axis": "along c", "isotope": "69Ga", "quadrupole_coupling_size_MHz": 14.4, "highest_NQR_line_MHz": 7.41}}}, "ground_state": {"method": "r²SCAN", "program": "dft", "energy_above_hull_meV_per_atom": 60, "magnetic_order": "none"}, "notes_on_the_results": {"notes": ["By Löwdin's projections, Ga's p orbital along the axis of Vzz holds 0.82 electrons, and the two across it 0.89 each on average. These counts move charge from anions to cations, so they compare only between sites with like neighbours, and to about 0.03 electron. In our tests an imbalance of under 0.2 electron followed the gradient poorly.", "At Sc, Ag1 and Ag2, a coarser mesh of k-points may change the gradient by up to a quarter, or by 0.04 × 10²¹ V/m² where it is small."]}, "run_times": {"this_property": ["r²SCAN single point with electric field gradients, 2 runs (7 atoms): 13 s (1,440 k-points) and 16 s (3,240 k-points) on 16 vCPUs (AMD EPYC).", "r²SCAN single point (7 atoms, 704 k-points): 48 s on 4 vCPUs (Intel Xeon).", "Together these used 11 vCPU-minutes."]}}